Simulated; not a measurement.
{"guest": "F", "face": "Mo(111)", "about": "F in place of Mo, from the face inwards. That bears on whether it gathers at the face of a growing film of Mo, or is buried in it. The face was cut from the crystal with a = 3.15 Å.", "method": "Plane-wave PAW DFT in VASP 6.6.1, with its usual datasets at 450 eV. rev-vdW-DF2 made the structures, from the proposals of the learned potential PET-MAD. RPBE, BEEF-vdW and r²SCAN+rVV10 are single points on those, with all lengths scaled to each one's own lattice. The face is an ideal one, in a small cell with no other defect, and energies are electronic unless they say otherwise. The slab is Mo36, 9.7 Å thick with its lowest 9 atoms held, in a cell of 0.52 nm² by 23.5 Å. Its k-mesh is 3×3 for structures and 5×5 for energies, which are extrapolated from a Gaussian smearing of 0.2 eV, and have a dipole correction. The slab's runs have no spin, and each state was tested for a magnet from one start in rev-vdW-DF2. As the clean slab relaxed, an atom moved by 0.34 Å from the ideal cut. Against rev-vdW-DF2's, lengths are +0.9% in RPBE, +0.6% in BEEF-vdW, +0.0% in r²SCAN+rVV10. The guest is counted from HF less ½ H2, in the gas, and the atom that it replaces from solid Mo.", "search": "One Mo atom was replaced in each of 4 of its planes. At each site, PET-MAD relaxed 32 starts up to 1.5 Å off the site, and DFT the lowest one or two that stayed within 2.4 Å of it and left the other atoms on theirs. Any structure in which whole planes of the film had slid was set aside, even if lower, since these values are for the unfaulted film. The guest may be lower between the atoms, on top of the face, or where a neighbour has filled the site, none of which is sought here, and nor is any barrier.", "known_errors": ["Our check against measurements, mostly quoted ones, had only lone atoms in pure metals, with no halogen and only two on a lattice site. It added the interstitials' zero-point energies. For the deepest H's energy against the enthalpy of solution in the bulk, in 14 cases (H), rev-vdW-DF2 was off by a mean 0.11 eV (24% of their mean size), and by 21% in the changes between them, which met our mark. The first figure is 42% in RPBE, 52% in BEEF-vdW and 23% in r²SCAN+rVV10. For the face's state against the deepest, beside the enthalpy of segregation, in 15 cases (C, S, Si and H), rev-vdW-DF2 was off by a mean 0.29 eV (23% of their mean size), and by 56% in the changes between them, which missed our mark. The first figure is 25% in RPBE, 25% in BEEF-vdW and 30% in r²SCAN+rVV10. Those on a lattice site were off by 0.70 eV (50%) and 0.75 eV (79%), against measurements that we had marked beforehand as weak.", "In random samples, the differences between a case's states and tops moved by a mean 0.01 eV (1% of their mean size) and at most 0.10 eV, in 174 cases, with two more k-points each way in rev-vdW-DF2. Lone atoms' formation energies then moved by a mean 0.01 eV (1% of their mean size) and at most 0.14 eV, in 171 cases. The Bader charges' grid wasn't tested.", "Our DFT code, a second code with its own datasets, differed on the energies between states and tops by a mean 0.02 eV (1% of their mean size) and at most 0.14 eV, in 122 cases, and in r²SCAN+rVV10 by a mean 0.02 eV (1% of their mean size) and at most 0.15 eV, in 122 cases. It didn't repeat the formation energies.", "On lattice sites, a larger slab moved those differences in rev-vdW-DF2 by a mean 0.11 eV (13% of their mean size) and at most 0.53 eV, in 18 cases, and the formation energies by a mean 0.09 eV (5% of their mean size) and at most 0.59 eV, in 20 cases.", "Between the atoms, a larger slab moved those differences in rev-vdW-DF2 by a mean 0.08 eV (4% of their mean size) and at most 0.37 eV, in 9 cases, and the formation energies by a mean 0.05 eV (4% of their mean size) and at most 0.20 eV, in 9 cases.", "With three times the starts, on the same potential, 1 of 119 states and 1 of 15 tops were new or over 0.05 eV lower."], "sites": [{"site_under_the_outermost_atoms_Å": 0.0, "outcome": "No minimum was found with the guest on that site. DFT's starts ended 4 with the guest over 2.4 Å from the site."}, {"site_under_the_outermost_atoms_Å": 0.7, "the_guest_lies": "beside or over the vacancy, rather than in it", "formation_energy_eV": {"rev-vdW-DF2": -0.09, "RPBE": 0.18, "BEEF-vdW": -0.13, "r²SCAN+rVV10": -0.24, "range": "0.42 eV, 262% of their mean size", "signs": "differ"}, "energy_over_that_at_5.2_Å_eV": {"rev-vdW-DF2": -3.86, "RPBE": -3.96, "BEEF-vdW": -4.05, "r²SCAN+rVV10": -4.09, "range": "0.23 eV, 6% of their mean size", "signs": "agree"}, "in_rev-vdW-DF2": {"move_off_the_site_Å": 1.39, "height_over_the_clean_face's_outermost_atoms_Å": 0.66, "nearest_neighbours_Å": {"Mo": [2.33, 2.37, 2.37]}, "bader_charge_e": -0.79, "largest_move_of_a_film_atom_Å": 0.37, "it_and_its_neighbours_Å": "F 0.00 0.00 0.66; Mo -1.10 -1.90 -0.12; Mo 2.24 0.02 -0.12; Mo -1.11 1.95 -0.12"}}, {"site_under_the_outermost_atoms_Å": 2.5, "the_guest_lies": "beside or over the vacancy, rather than in it", "formation_energy_eV": {"rev-vdW-DF2": 3.45, "RPBE": 3.91, "BEEF-vdW": 3.64, "r²SCAN+rVV10": 3.46, "range": "0.46 eV, 13% of their mean size", "signs": "agree"}, "energy_over_that_at_5.2_Å_eV": {"rev-vdW-DF2": -0.32, "RPBE": -0.23, "BEEF-vdW": -0.29, "r²SCAN+rVV10": -0.38, "range": "0.15 eV, 49% of their mean size", "signs": "agree"}, "in_rev-vdW-DF2": {"move_off_the_site_Å": 1.07, "height_over_the_clean_face's_outermost_atoms_Å": -3.22, "nearest_neighbours_Å": {"Mo": [2.1, 2.2, 2.21, 2.36, 2.36]}, "bader_charge_e": -0.81, "largest_move_of_a_film_atom_Å": 1.24, "it_and_its_neighbours_Å": "F 0.00 0.00 -3.22; Mo 0.34 -0.59 -1.24; Mo 0.43 -0.73 -5.26; Mo -0.97 1.68 -4.26; Mo -2.26 -0.68 -3.31; Mo 1.72 1.61 -3.31"}}, {"site_under_the_outermost_atoms_Å": 5.2, "the_guest_lies": "beside or over the vacancy, rather than in it", "formation_energy_eV": {"rev-vdW-DF2": 3.77, "RPBE": 4.14, "BEEF-vdW": 3.92, "r²SCAN+rVV10": 3.85, "range": "0.37 eV, 9% of their mean size", "signs": "agree"}, "in_rev-vdW-DF2": {"move_off_the_site_Å": 1.06, "height_over_the_clean_face's_outermost_atoms_Å": -4.66, "nearest_neighbours_Å": {"Mo": [2.2, 2.23, 2.32, 2.33, 2.42]}, "bader_charge_e": -0.78, "largest_move_of_a_film_atom_Å": 0.09, "it_and_its_neighbours_Å": "F 0.00 0.00 -4.66; Mo -1.73 0.00 -3.31; Mo -1.63 0.00 -6.18; Mo -0.33 -2.28 -4.32; Mo -0.33 2.28 -4.32; Mo 0.97 0.00 -2.44"}}], "doubts": ["Some of these results are doubtful; see the notes after them."], "notes_on_the_results": {"doubts": ["The state at 2.5 Å has one of the film's atoms 1.2 Å off its site, so its energy includes that rearrangement.", "The state at 2.5 Å isn't the lowest that was found. A structure with one of the film's atoms moved by over 1.5 Å lies 4.86 eV lower, in rev-vdW-DF2 on the structures' mesh, and such structures weren't sought for themselves."]}, "run_times": ["rev-vdW-DF2 single points on a crystal at several volumes in VASP (1 atoms): 353 s on 16 vCPUs (AMD EPYC).", "RPBE single points on a crystal at several volumes in VASP (1 atoms): 25 s on 16 vCPUs (AMD EPYC).", "BEEF-vdW single points on a crystal at several volumes in VASP (1 atoms): 420 s on 16 vCPUs (AMD EPYC).", "r²SCAN+rVV10 single points on a crystal at several volumes in VASP (1 atoms): 94 s on 16 vCPUs (AMD EPYC).", "a search with the learned potential PET-MAD, 5 runs (36 atoms): 26 to 58 s each on 16 vCPUs (AMD EPYC, Intel Xeon).", "rev-vdW-DF2 relaxation of a slab in VASP, with the learned potential PET-MAD choosing the steps, 11 runs (36 atoms): 427 to 5,037 s each on 16 vCPUs (AMD EPYC, Intel Xeon).", "rev-vdW-DF2 single point on a slab in VASP, with Bader's charges by critic2, 4 runs (36 atoms): 460 to 907 s each on 16 vCPUs (AMD EPYC, Intel Xeon).", "RPBE, BEEF-vdW and r²SCAN+rVV10 single points on a slab in VASP, 4 runs (36 atoms): 1,402 to 4,055 s each on 16 vCPUs (AMD EPYC).", "rev-vdW-DF2 test for spin in VASP, 4 runs (36 atoms): 1,234 to 4,464 s each on 16 vCPUs (AMD EPYC, Intel Xeon).", "rev-vdW-DF2 relaxation of a molecule, and its single points in four functionals, in VASP, 2 runs (2 atoms): 132 to 278 s each on 16 vCPUs (AMD EPYC, Intel Xeon)."]}